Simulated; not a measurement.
{"material": "amorphous SiO₂/largely crystalline HfO₂ with an oxide layer of 50% Al and 50% Zr", "family": "dipole layers between amorphous silica and largely crystalline hafnia", "design": {"dopant": "Al", "codopant": "Zr", "share": 50}, "added_cations_1e14_per_cm2": {"Al": 3.63, "Zr": 3.63}, "method": "Learned potentials made this structure. NEP89 quenched the two films, and PET-MAD relaxed them, and then, with every mass set to 25 u, melted the middle of the stack at 5000 K, held it at 3200 K for 4.5 ps, cooled it to 1400 K in 9 ps and then to 100 K, and relaxed it. r²SCAN at 500 eV (PAW, Γ point, dipole correction) then relaxed it for up to 12 steps, towards 0.12 eV/Å. Atoms tagged 0 stayed where the potentials put them, and those tagged 2 moved as one body. The undoped stacks' and crystalline oxides' values were calculated beforehand in the DFT code, with the same PAW files. A threshold shift is the vacuum step of a blank, which is the same stack with a layer of HfO₂, less this stack's.", "check_against_measurements": "This method missed its check: for six elements, differences between mean shifts were 0.32 V off, where 0.25 was allowed and predicting no change gives 0.44. That supports a large change's direction, and not its size. The other quantities are unchecked. Measured with Al alone, in other stacks: +40 mV for each 10¹⁴/cm² (Suarez-Segovia et al., IEEE Electron Device Letters), and +0.12 V for 0.56 nm of its oxide (Zheng et al., IEEE Transactions on Electron Devices, 2022). No measured shift was compared for Zr.", "limits": "There is no silicon channel, gate metal or fixed charge, and the layer was put at the interface by hand. The potentials have no explicit long-range electrostatics. PET-MAD's energies favour large dipoles more than r²SCAN's do, so it probably exaggerates differences between layers. The slab's free faces can set its gap. The melt's height is fixed by an assumed volume for each oxide, which the added thickness mostly repeats.", "note": "This is one small glass. Its step scatters from glass to glass by 0.6 to 1.2 V, depending on the layer, so only the mean of many is a prediction. A state's shares are as the DFT code divides it among the atoms, and another division would give other shares.", "zero_of_the_shifts": "The blank only adds HfO₂ to HfO₂, which should shift nothing, yet its vacuum step lies 0.26 ± 0.05 V from that of the stack with no layer, for an unknown cause. So the zero of these shifts is unsure by about that much, and those from the blank were mostly more negative than the measured ones.", "threshold_shift_of_all_cells_V": {"mean": 0.092, "standard_error": 0.076, "cells": 128, "mean_from_the_stack_with_no_layer": 0.357}, "r2SCAN": {"vacuum_step_hafnia_less_silica_eV": -1.593, "slab_gap_eV": 4.026, "highest_filled_state_shares": {"Si": 0.0, "O": 0.93, "Hf": 0.02, "Zr": 0.04, "Al": 0.01}, "lowest_empty_state_shares": {"Si": 0.0, "O": 0.39, "Hf": 0.6, "Zr": 0.01, "Al": 0.0}, "threshold_shift_V": 0.326, "largest_force_left_eV_per_angstrom": 0.119, "dopants": {"Al": {"effective_coordination_number": 4.22, "oxygen_bond_angstrom": 1.799, "share_of_its_oxygens_on_Si": 0.2, "share_of_its_oxygens_on_Hf": 0.6}, "Zr": {"effective_coordination_number": 4.75, "oxygen_bond_angstrom": 2.055, "share_of_its_oxygens_on_Si": 0.37, "share_of_its_oxygens_on_Hf": 0.63}}, "Si_O_Si_bridges": 42, "oxygens_on_one_Si": 12, "O_O_bonds": 0}, "structure_from_the_learned_potentials": {"cell_angstrom": [10.5, 10.5, 29.0], "elements": "Si O Si O O O O O O Si O O Si O O O Si O O O Si O O O Si O O O O O Si O Si Si Si Si Si Si O O O O O Si Si O O O Si O O Si O Si Si O O Si O Si O O O O Si O O O O O Si O O O O Hf O O O O Hf O O Hf O Hf Hf O O O O O Hf O Hf O Hf O Hf Hf Hf O Hf O Hf O Hf O Hf O O Hf O O Hf O Hf O O O O O O Hf Hf Hf Hf O O O O Hf O O O O O O O O O Hf O O Zr O Zr O O O O O O Al Zr O O Zr Al Al O Al O O O O", "tags": "1101011001111011100000001111101011110001110010010010100110011011100100011222211212221212111121121112121222112221121122111211122112222222111122121111111111111111111111", "positions_angstrom": [[10.14, 1.684, 15.957], [7.626, 1.919, 10.5], [9.562, 9.841, 6.613], [7.347, 4.7, 11.946], [8.583, 8.67, 6.005], [0.268, 5.928, 11.275], [1.46, 1.166, 12.341], [3.155, 3.699, 8.168], [9.185, 4.072, 5.908], [3.698, 7.091, 11.154], [1.869, 0.014, 10.004], [9.779, 8.337, 11.744], [7.49, 7.369, 9.728], [2.905, 9.26, 7.9], [3.485, 8.464, 10.322], [5.826, 3.635, 9.92], [2.273, 9.062, 9.442], [1.441, 1.63, 7.603], [7.373, 2.01, 6.087], [2.531, 6.176, 7.618], [7.741, 3.559, 6.539], [5.068, 5.57, 7.898], [2.299, 7.861, 5.677], [6.284, 1.317, 8.359], [1.13, 1.248, 10.73], [1.494, 2.628, 9.91], [9.035, 6.858, 9.704], [3.338, 3.639, 14.124], [5.404, 10.181, 13.775], [8.574, 0.166, 7.63], [8.292, 8.946, 12.071], [7.752, 3.458, 8.195], [1.418, 0.348, 13.751], [6.861, 2.574, 9.255], [3.626, 3.722, 12.495], [8.752, 1.435, 11.553], [7.122, 0.737, 7.102], [2.515, 6.272, 6.0], [0.587, 4.054, 7.623], [4.167, 2.234, 12.211], [8.319, 0.042, 12.275], [3.584, 5.886, 9.983], [2.121, 0.061, 5.699], [1.067, 1.28, 6.034], [6.09, 4.849, 10.992], [4.037, 5.784, 5.523], [10.129, 0.573, 5.7], [0.996, 8.039, 9.702], [3.575, 5.255, 8.452], [0.416, 9.106, 7.124], [10.036, 1.099, 10.63], [7.108, 8.424, 6.704], [4.764, 4.786, 11.994], [5.492, 5.781, 6.337], [1.964, 9.177, 6.574], [7.36, 8.586, 10.79], [2.176, 4.204, 11.937], [1.657, 3.068, 8.34], [7.347, 8.009, 8.263], [1.422, 5.57, 12.325], [6.415, 6.218, 10.136], [6.373, 9.893, 6.544], [2.474, 6.815, 12.221], [0.931, 5.572, 13.901], [10.312, 7.325, 10.571], [0.985, 2.749, 5.325], [1.237, 5.369, 5.452], [4.545, 8.599, 15.773], [6.233, 7.219, 6.071], [6.572, 4.59, 6.011], [0.334, 4.105, 6.023], [7.646, 8.254, 13.388], [6.8, 9.237, 18.947], [2.47, 8.198, 21.854], [0.707, 3.264, 23.669], [4.219, 7.084, 22.141], [5.964, 5.678, 21.655], [9.264, 3.425, 18.394], [7.944, 1.339, 19.753], [7.723, 0.457, 23.606], [5.92, 0.319, 19.492], [4.215, 3.268, 23.667], [0.713, 0.455, 23.612], [4.212, 1.833, 22.143], [8.979, 2.556, 12.676], [0.719, 7.081, 22.147], [9.242, 5.182, 19.597], [7.71, 3.267, 23.665], [6.078, 1.904, 18.282], [6.506, 2.732, 14.135], [0.761, 6.912, 19.777], [4.037, 4.568, 16.424], [9.461, 4.417, 23.242], [0.73, 1.651, 19.946], [4.478, 2.987, 17.591], [2.457, 0.421, 21.657], [0.858, 8.076, 18.025], [4.266, 1.522, 20.141], [9.753, 0.238, 19.348], [2.461, 4.416, 23.242], [2.582, 0.641, 19.513], [5.962, 2.949, 21.847], [2.13, 4.532, 15.481], [4.211, 5.708, 23.609], [0.709, 1.831, 22.14], [4.225, 8.516, 23.669], [5.823, 5.608, 19.619], [0.085, 7.305, 16.289], [5.964, 4.418, 23.236], [7.718, 8.517, 23.667], [5.969, 8.201, 21.846], [2.435, 5.656, 19.433], [8.829, 6.142, 17.946], [9.462, 5.677, 21.662], [0.75, 3.075, 18.24], [2.629, 2.072, 18.025], [9.472, 9.669, 23.238], [9.472, 8.199, 21.854], [2.836, 0.603, 14.541], [0.606, 3.04, 16.034], [7.699, 7.927, 16.601], [0.723, 8.514, 23.675], [10.34, 1.098, 17.525], [3.568, 10.189, 16.345], [4.337, 6.695, 16.575], [7.714, 1.833, 22.136], [5.972, 9.666, 23.237], [7.666, 6.852, 19.997], [4.188, 6.732, 20.11], [5.966, 0.424, 21.655], [7.71, 5.709, 23.614], [7.718, 7.084, 22.142], [4.215, 0.457, 23.611], [2.46, 2.945, 21.857], [9.467, 0.424, 21.651], [2.455, 5.673, 21.659], [4.589, 1.554, 16.07], [2.744, 7.085, 17.97], [0.723, 4.379, 19.795], [5.95, 6.392, 17.781], [0.713, 5.706, 23.619], [2.47, 9.666, 23.243], [9.44, 8.898, 18.621], [9.461, 2.951, 21.849], [1.215, 7.682, 14.801], [8.568, 1.916, 15.902], [5.727, 8.18, 13.845], [4.9, 7.466, 12.2], [5.809, 6.48, 15.098], [4.255, 4.33, 19.153], [6.792, 3.862, 17.086], [1.852, 9.153, 16.433], [1.19, 9.722, 19.217], [7.91, 7.948, 18.406], [7.528, 6.064, 16.268], [7.37, 4.21, 19.79], [1.243, 9.252, 13.594], [4.815, 1.512, 13.97], [7.402, 3.134, 15.618], [7.834, 3.728, 13.24], [0.202, 0.802, 14.745], [7.561, 2.888, 18.595], [8.16, 4.566, 14.818], [2.765, 6.488, 15.278], [4.04, 10.211, 18.35], [1.76, 4.702, 17.551]]}, "structure_after_r2SCAN": {"cell_angstrom": [10.5, 10.5, 29.0], "elements": "Si O Si O O O O O O Si O O Si O O O Si O O O Si O O O Si O O O O O Si O Si Si Si Si Si Si O O O O O Si Si O O O Si O O Si O Si Si O O Si O Si O O O O Si O O O O O Si O O O O Hf O O O O Hf O O Hf O Hf Hf O O O O O Hf O Hf O Hf O Hf Hf Hf O Hf O Hf O Hf O Hf O O Hf O O Hf O Hf O O O O O O Hf Hf Hf Hf O O O O Hf O O O O O O O O O Hf O O Zr O Zr O O O O O O Al Zr O O Zr Al Al O Al O O O O", "tags": "1101011001111011100000001111101011110001110010010010100110011011100100011222211212221212111121121112121222112221121122111211122112222222111122121111111111111111111111", "positions_angstrom": [[10.602, 1.556, 15.755], [7.784, 1.854, 10.413], [9.562, 9.841, 6.613], [7.627, 4.696, 11.763], [8.583, 8.67, 6.005], [0.464, 5.872, 11.197], [1.676, 1.24, 12.251], [3.155, 3.699, 8.168], [9.185, 4.072, 5.908], [3.856, 7.092, 11.11], [2.112, 0.033, 9.994], [10.01, 8.318, 11.691], [7.64, 7.371, 9.692], [2.905, 9.26, 7.9], [3.654, 8.457, 10.278], [5.925, 3.607, 9.922], [2.414, 9.061, 9.448], [1.441, 1.63, 7.603], [7.373, 2.01, 6.087], [2.531, 6.176, 7.618], [7.741, 3.559, 6.539], [5.068, 5.57, 7.898], [2.299, 7.861, 5.677], [6.284, 1.317, 8.359], [1.281, 1.221, 10.669], [1.497, 2.647, 9.899], [9.193, 6.872, 9.641], [3.743, 3.44, 13.904], [5.5, 10.072, 13.895], [8.574, 0.166, 7.63], [8.542, 8.946, 12.015], [7.752, 3.458, 8.195], [1.824, 0.313, 13.583], [6.921, 2.534, 9.245], [3.918, 3.65, 12.28], [8.971, 1.361, 11.393], [7.122, 0.737, 7.102], [2.515, 6.272, 6.0], [0.587, 4.054, 7.623], [4.503, 2.191, 11.921], [8.496, 0.042, 12.216], [3.643, 5.877, 9.976], [2.121, 0.061, 5.699], [1.067, 1.28, 6.034], [6.301, 4.852, 10.912], [4.037, 5.784, 5.523], [10.129, 0.573, 5.7], [1.16, 8.023, 9.674], [3.575, 5.255, 8.452], [0.416, 9.106, 7.124], [10.217, 0.877, 10.492], [7.108, 8.424, 6.704], [5.012, 4.809, 11.938], [5.492, 5.781, 6.337], [1.964, 9.177, 6.574], [7.556, 8.567, 10.781], [2.462, 4.157, 11.778], [1.657, 3.068, 8.34], [7.347, 8.009, 8.263], [1.648, 5.474, 12.211], [6.558, 6.22, 10.061], [6.373, 9.893, 6.544], [2.632, 6.795, 12.189], [1.272, 5.402, 13.798], [10.488, 7.287, 10.518], [0.985, 2.749, 5.325], [1.237, 5.369, 5.452], [5.142, 8.317, 15.636], [6.233, 7.219, 6.071], [6.572, 4.59, 6.011], [0.334, 4.105, 6.023], [7.966, 8.254, 13.348], [7.533, 9.128, 18.641], [3.166, 8.069, 21.514], [1.403, 3.136, 23.329], [4.915, 6.955, 21.8], [6.66, 5.549, 21.315], [9.896, 3.337, 18.084], [8.606, 1.233, 19.452], [8.419, 0.329, 23.266], [6.615, 0.195, 19.144], [4.911, 3.14, 23.327], [1.409, 0.326, 23.272], [4.908, 1.704, 21.802], [9.363, 2.541, 12.396], [1.415, 6.952, 21.807], [9.893, 5.078, 19.26], [8.407, 3.138, 23.325], [6.78, 1.74, 17.901], [6.952, 2.646, 13.868], [1.427, 6.791, 19.466], [4.553, 4.354, 16.145], [10.157, 4.288, 22.902], [1.396, 1.5, 19.638], [5.117, 2.836, 17.34], [3.153, 0.292, 21.317], [1.553, 7.965, 17.696], [4.963, 1.422, 19.778], [10.405, 0.068, 19.078], [3.157, 4.287, 22.902], [3.273, 0.515, 19.155], [6.659, 2.82, 21.507], [2.571, 4.414, 15.247], [4.907, 5.579, 23.268], [1.405, 1.702, 21.8], [4.921, 8.387, 23.329], [6.493, 5.495, 19.285], [0.737, 7.231, 15.996], [6.66, 4.289, 22.896], [8.414, 8.388, 23.327], [6.665, 8.072, 21.505], [3.08, 5.516, 19.143], [9.452, 6.027, 17.603], [10.158, 5.548, 21.321], [1.366, 2.93, 17.979], [3.24, 1.99, 17.747], [10.168, 9.54, 22.898], [10.168, 8.07, 21.514], [3.203, 0.688, 14.372], [1.11, 2.876, 15.775], [8.33, 7.84, 16.265], [1.42, 8.385, 23.334], [10.891, 0.974, 17.291], [4.282, 10.066, 15.898], [4.907, 6.402, 16.312], [8.41, 1.704, 21.796], [6.668, 9.537, 22.897], [8.353, 6.732, 19.665], [4.872, 6.631, 19.777], [6.662, 0.295, 21.315], [8.406, 5.581, 23.274], [8.415, 6.955, 21.801], [4.911, 0.329, 23.27], [3.156, 2.816, 21.517], [10.163, 0.295, 21.31], [3.151, 5.544, 21.319], [5.148, 1.524, 15.776], [3.382, 6.913, 17.673], [1.378, 4.234, 19.526], [6.582, 6.305, 17.466], [1.409, 5.577, 23.279], [3.166, 9.538, 22.902], [10.136, 8.745, 18.308], [10.157, 2.822, 21.509], [1.861, 7.627, 14.502], [9.03, 1.824, 15.764], [6.062, 8.042, 13.739], [5.082, 7.436, 12.123], [6.356, 6.276, 14.799], [4.89, 4.248, 18.849], [7.32, 3.792, 16.814], [2.56, 9.012, 16.071], [1.874, 9.611, 18.865], [8.605, 7.823, 18.065], [8.117, 5.988, 15.949], [8.022, 4.087, 19.464], [1.832, 9.229, 13.302], [5.18, 1.537, 13.711], [7.885, 3.023, 15.348], [8.23, 3.697, 12.98], [0.552, 0.586, 14.569], [8.212, 2.769, 18.256], [8.666, 4.435, 14.539], [3.341, 6.313, 14.957], [4.719, 10.153, 17.938], [2.29, 4.606, 17.267]]}, "run_times": ["melt and quench of 2 cells with the learned potential PET-MAD, 64 runs (166 atoms): 2,160 to 4,729 s each on 4 vCPUs (Intel Xeon).", "r²SCAN relaxation, 128 runs (166 atoms): 83 to 837 s each on 16 vCPUs (AMD EPYC, Intel Xeon).", "HSE06 single point, 4 runs (166 atoms): 379 to 714 s each on 16 vCPUs (AMD EPYC, Intel Xeon)."]}